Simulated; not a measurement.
{"formula": "MgCo5(P2O7)4", "space_group": "P-1", "property": "magnetic ground state among collinear orders", "method": {"name": "r²SCAN+U (U = 2.3 eV on Co)", "program": "dft", "known_error": "On oxides and halides with a U in our tests, it told rightly whether a magnet has a net moment or is an antiferromagnet in 158 of 184, missed measured ordered moments by 0.3 μB on average, and gave an order to 10 of 11 that really have none. Its competing phases and elements may have used any of our builds. Put on one zero, their energies agreed within 0.13 meV per atom in nine of ten, but about one magnetic run in fifty ended in another state."}, "notes": ["The moments are spins alone, and a site's is that within a sphere whose radius is about 0.4 of its atom's shortest bond.", "A label such as Co1 counts that element's sites, in the structure's order.", "In our tests on oxides, the gap in r²SCAN with a U missed measured ones by 0.5 eV on average, and was about as often too wide as too narrow."], "caution": "Some of these results are doubtful; see the notes after them.", "structure": {"cell": {"a": 7.196, "b": 7.896, "c": 9.986, "alpha": 71.89, "beta": 89.13, "gamma": 86.81}, "sites": [["Mg", "1a", 0, 0, 0], ["Co", "1b", 0, 0, 0.5], ["Co", "2i", 0.2356, 0.3487, 0.4385], ["Co", "2i", 0.2701, 0.3735, 0.8983], ["P", "2i", 0.007, 0.2702, 0.1912], ["P", "2i", 0.2321, 0.049, 0.7538], ["P", "2i", 0.3087, 0.6876, 0.1966], ["P", "2i", 0.3378, 0.7046, 0.4839], ["O", "2i", 0.0652, 0.9113, 0.8251], ["O", "2i", 0.0936, 0.2072, 0.3409], ["O", "2i", 0.1595, 0.6044, 0.8159], ["O", "2i", 0.1479, 0.1473, 0.6039], ["O", "2i", 0.1491, 0.3234, 0.077], ["O", "2i", 0.198, 0.1658, 0.8512], ["O", "2i", 0.2136, 0.8638, 0.4874], ["O", "2i", 0.1796, 0.5374, 0.2676], ["O", "2i", 0.2049, 0.85, 0.107], ["O", "2i", 0.2429, 0.528, 0.5382], ["O", "2i", 0.4043, 0.7312, 0.3276], ["O", "2i", 0.411, 0.9521, 0.7565], ["O", "2i", 0.4838, 0.2939, 0.4345], ["O", "2i", 0.471, 0.6227, 0.1238]], "relaxed_in": "r²SCAN+U (U = 2.3 eV on Co)", "starting_structure": "a calculated one from the Materials Project"}, "values": {"magnetic_order": "antiferromagnetic", "kind_of_order_is_decided_in_this_method": false, "net_moment_μB_per_formula_unit": 0.0, "site_moments_μB": {"Co1": [2.99, -2.99], "Co2": [2.93, -2.93], "Co3": [2.75, -2.75], "O2": [0.12, -0.12], "O3": [0.08, -0.08], "O4": [0.13, -0.13], "O5": [0.07, -0.07], "O6": [0.05, -0.05], "O7": [0.13, -0.13], "O8": [0.13, -0.13], "O10": [0.09, -0.09], "O13": [0.17, -0.17], "O14": [0.09, -0.09]}, "list_of_orders": [{"order": "the ground state's order (spins opposed in none of the Co1–Co2 pairs at 3.20 Å, none of the Co2–Co2 pairs at 4.42 Å, all of the Co2–Co3 pairs at 4.67 Å and all of the Co3–Co3 pairs at 4.75 Å)", "energy_meV_per_magnetic_atom": -12.2}, {"order": "spins opposed in none of the Co1–Co2 pairs at 3.20 Å, all of the Co2–Co2 pairs at 4.42 Å, none of the Co2–Co3 pairs at 4.67 Å and all of the Co3–Co3 pairs at 4.75 Å", "energy_meV_per_magnetic_atom": -10.4}, {"order": "spins opposed in none of the Co1–Co2 pairs at 3.20 Å, all of the Co2–Co2 pairs at 4.42 Å, all of the Co2–Co3 pairs at 4.67 Å and all of the Co3–Co3 pairs at 4.75 Å", "energy_meV_per_magnetic_atom": -9.7}, {"order": "spins opposed in all of the Co1–Co2 pairs at 3.20 Å, all of the Co2–Co2 pairs at 4.42 Å, all of the Co2–Co3 pairs at 4.67 Å and none of the Co3–Co3 pairs at 4.75 Å", "energy_meV_per_magnetic_atom": -9.6}, {"order": "parallel spins", "energy_meV_per_magnetic_atom": 0}]}, "ground_state": {"method": "r²SCAN+U", "program": "dft", "energy_above_hull_meV_per_atom": 100}, "notes_on_the_results": {"notes": ["By their coarse meshes of k-points, the list's energies can be several meV off.", "Spins are parallel out to 4.42 Å, and opposed in all of the Co2–Co3 pairs at 4.67 Å and in all of the Co3–Co3 pairs at 4.75 Å. The spins form alternating (102) layers, 4.0 Å apart.", "This is the lowest state found from 39 collinear starts. The list's distances and energies, per Co, are from rougher runs with fewer k-points, on the structure relaxed from parallel spins. With the full k-points, and relaxed only where that promised a gain, this state lies 12.2 meV per Co below parallel spins. Relaxing this order promised next to no gain, so its structure is the one to which the parallel start relaxed. The list leaves out further states, from −9.5 up.", "The electrons with a U may settle in several states, and this is the lowest that a search found in this cell."]}}